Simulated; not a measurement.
{"formula": "CaMgAu", "space_group": "P-62m", "property": "Mössbauer parameters", "of": {"nucleus": "197Au"}, "method": {"name": "r²SCAN", "program": "dft", "known_error": "Those of linear gold(I) were 11 to 38% too small, and those of square-planar gold(III) up to 1.9 mm/s off, most of all where the measured one is near zero."}, "notes": ["Spin–orbit coupling is left out, which can move the gradients at and beside Au. In our tests it moved some heavy elements' by next to nothing, and Bi's in Bi₂Se₃ by over half.", "The line was fitted to shifts from −1.47 to +2.45 mm/s, so one outside that range may be further off."], "caution": "Some of these results are doubtful; see the notes after them.", "values": {"sites": {"Au1": {"isomer_shift_mm_per_s": null, "quadrupole_splitting_mm_per_s": null}, "Au2": {"isomer_shift_mm_per_s": null, "quadrupole_splitting_mm_per_s": 1.6, "Vzz_1e21_V_per_m2": 15.1, "asymmetry": 0, "Vzz_axis": "along c"}}}, "structure": {"cell": {"a": 7.538, "c": 4.304}, "sites": [["Ca", "3f", 0.4103, 0, 0], ["Mg", "3g", 0.7553, 0, 0.5], ["Au", "1a", 0, 0, 0], ["Au", "2d", "1/3", "2/3", 0.5]], "relaxed_in": "r²SCAN", "starting_structure": "a calculated one from the Alexandria database"}, "ground_state": {"method": "r²SCAN", "program": "dft", "energy_above_hull_meV_per_atom": 11, "magnetic_order": "none"}, "notes_on_the_results": {"notes": ["The parameters are for atoms at rest. Velocities are for the γ ray of 77.3 keV. The splitting has the sign of eQVzz, for the ground level's tabulated quadrupole moment Q of +547 mb (Stone, IAEA, INDC(NDS)-0833, 2021). A site's number counts its element's sites in the structure's order.", "At Au1 the isomer shift comes out as +6.22 mm/s.", "At Au1 the quadrupole splitting comes out as 0.35 mm/s in size. That isn't given as a value, since a coarser mesh of k-points changes it by 0.16 mm/s.", "At Au2 the isomer shift comes out as +6.65 mm/s.", "By Löwdin's projections in the DFT code, Au2's d orbitals hold 9.74 electrons, and dxy + dx²−y² − (dxz + dyz)/2 − dz² is +0.01, with z along the axis of Vzz. These counts move charge from anions to cations, so they compare only between sites with like neighbours, and to about 0.03 electron. A positive imbalance makes Vzz more positive, but uneven p orbitals, which aren't counted, often outweigh it.", "The isomer shift is against a source in Pt, from the density at the nucleus by a straight line that is fitted to the measured shifts of 12 sites. It misses those by nearly a fifth of their range, so the shift isn't given as a value.", "The remaining notes are on the crystal's structure and ground state.", "The crystal lies 11 meV per atom above another structure of this formula, one from OQMD in space group Pnma."]}, "run_times": {"this_property": ["r²SCAN single point with electric field gradients (9 atoms, 2,299 k-points): 80 s on 4 vCPUs (Intel Xeon).", "r²SCAN single point with electric field gradients on a coarser k-mesh as a check (9 atoms, 1,215 k-points): 64 s on 4 vCPUs (Intel Xeon).", "r²SCAN single point (9 atoms, 588 k-points): 28 s on 4 vCPUs (AMD EPYC).", "Together these used 11 vCPU-minutes."]}}